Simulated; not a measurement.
{"formula": "FrI2F", "space_group": "P4/mmm", "property": "spin–orbit splittings at the band edges", "method": {"name": "r²SCAN with spin–orbit coupling", "program": "dft", "known_error": "In our tests on 11 semiconductors with no atom heavier than tellurium, r²SCAN's split-off energies were typically 5% under the measured ones (in Carrier and Wei, arXiv:cond-mat/0403409), while its gaps are usually too narrow, and its spin splittings have had only one test against measurement (Sakano et al., arXiv:1205.3005)."}, "notes": ["The bands, and so the gap, were made self-consistent with spin–orbit coupling, with no atom moved.", "The crystal has an inversion, which with time reversal keeps every level twofold, so no band's spins are split.", "The remaining notes are on the crystal's structure and ground state.", "Nearly all the compounds of Fr from which the hull is built are copies of like elements' compounds, so a missing competing phase is likelier than usual.", "The gap of a halide in r²SCAN+rVV10 is typically 25 to 35% too narrow, by our tests.", "With spin–orbit coupling a gap in r²SCAN+rVV10 is usually too narrow, so it needn't be nearer the real one than the gap without."], "values": {"r²SCAN_gap_without_the_coupling_eV": 1.47, "r²SCAN_gap_with_the_coupling_eV": 1.25, "valence_top_at": "Z", "conduction_bottom_at": "Z", "valence_spin_splitting_meV": 0, "valence_spin_splitting_coefficient_α_eV_Å": 0, "conduction_spin_splitting_meV": 0, "conduction_spin_splitting_coefficient_α_eV_Å": 0}, "structure": {"cell": {"a": 4.408, "c": 7.94}, "sites": [["Fr", "1a", 0, 0, 0], ["I", "2h", 0.5, 0.5, 0.3273], ["F", "1c", 0.5, 0.5, 0]], "relaxed_in": "r²SCAN+rVV10", "starting_structure": "a guess, made by putting other elements into another crystal's structure, with its cell estimated from like compounds, by learned potentials and a fit to DFT's volumes"}, "ground_state": {"method": "r²SCAN+rVV10", "program": "dft", "energy_above_hull_meV_per_atom": 22, "magnetic_order": "none"}, "notes_on_the_results": {"notes": ["Without the coupling, neither edge is a threefold level that lies clear of the other bands, so no split-off energy is given."]}, "run_times": {"this_property": ["r²SCAN single point, 2 runs (4 atoms): 7 s (75 k-points) and 12 s (294 k-points) on 4 vCPUs (Intel Xeon).", "r²SCAN single point with band energies, 2 runs (4 atoms, 75 k-points): 11 s (bands at 65 k-points) and 14 s (bands at 28 k-points) on 4 vCPUs (Intel Xeon).", "r²SCAN+SOC single point with band energies (4 atoms, 75 k-points, with a search for the band edges over many further k-points): 49 s on 16 vCPUs (Intel Xeon).", "Together these used 16 vCPU-minutes."]}}